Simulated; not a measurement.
{"formula": "Zr3N4", "space_group": "I-43d", "property": "an insulator's gap by GW with its levels iterated, and r²SCAN's screening held", "method": {"name": "evGW₀, starting from the crystal as relaxed in r²SCAN", "program": "VASP 6.6.1; our DFT code", "as_run": ["evGW₀, by VASP on top of our DFT code's G₀W₀, on the structure that r²SCAN relaxed in our DFT code, without spin–orbit coupling or phonons. The levels in G are iterated, while the orbitals and the screening stay r²SCAN's."], "by_quantity": ["band gap, least direct gap: evGW₀"], "in_general": "The quasiparticle levels are put back into the Green's function until they reproduce themselves, while the orbitals and the screening stay r²SCAN's. That suits s and p semiconductors, and fails where r²SCAN's bands are poor. Spin–orbit coupling and phonons are left out. On nine simple solids it missed measured gaps, with phonons' effect removed, by 0.1 eV on average and 0.4 at worst. Our DFT code calculates the first step and VASP the further cycles. Our own scripts extrapolate the first step in plane waves and k-points, add the cycles' change, and interpolate onto denser bands."}, "notes": ["evGW₀, by VASP on top of our DFT code's G₀W₀, on the structure that r²SCAN relaxed in our DFT code, without spin–orbit coupling or phonons. The levels in G are iterated, while the orbitals and the screening stay r²SCAN's."], "structure": {"cell": {"a": 6.776}, "sites": [["Zr", "12a", 0.375, 0, 0.25], ["N", "16c", 0.0647, 0.0647, 0.0647]], "relaxed_in": "r²SCAN", "starting_structure": "a measured one from the Crystallography Open Database"}, "values": {"band_gap_by_evGW₀_in_eV": 1.5, "least_direct_gap_by_evGW₀_in_eV": 1.5}, "notes_on_the_results": {"notes": ["Band gap by evGW₀: 1.50 eV, direct, at Γ.", "Between the two edge states r²SCAN gives a gap of 1.01 eV, one step of GW from it gives 1.47 and evGW₀ gives 1.50.", "One step keeps only the share Z of the correction, 0.77 at the top and 0.80 at the bottom, and iterating the levels restores part of the rest.", "Convergence: the first step is our DFT code's, extrapolated in its k-mesh and basis, with a remainder that is fitted to higher cutoffs in small cells. What the cycles add to it is VASP's, on 27 k-points with the screening cut off at 100 eV. The numerical error is about ±0.09 eV, its largest part from the first step's extrapolations."], "on_the_method": {"caveats": ["The numerical error is about ±0.09 eV, its largest part from the first step's extrapolations."], "uncertainty_of_the_calculation": {"band gap": "0.09 eV"}}}, "run_times": {"this_calculation": ["Our DFT code, G₀W₀@r²SCAN quasiparticle energies with their ground state, 5 runs (14 atoms): from 10 s (2×2×2 k-mesh, 436 bands, 105 eV screening cutoff) to 79 s (2×2×2 k-mesh, 1,537 bands, 260 eV screening cutoff) on 4 vCPUs (AMD EPYC), summing to 3.1 min.", "Our DFT code, G₀W₀@r²SCAN quasiparticle energies with their ground state (14 atoms, 5×5×5 k-mesh, 409 bands, 100 eV screening cutoff): 25 s on 16 vCPUs (Intel Xeon).", "Our DFT code, r²SCAN single point with band energies, 2 runs (14 atoms, 4×4×4 k-mesh): 4 s (bands at 3 k-points) and 6 s (bands at 13 k-points) on 4 vCPUs (AMD EPYC)."]}}